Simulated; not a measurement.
{"formula": "Ca4MgZn2", "space_group": "R-3m", "property": "orbital make-up of the electronic states", "method": {"name": "r²SCAN, with Löwdin's projections of the states", "program": "our DFT code", "known_error": "In our tests on 61 crystals, our DFT code and VASP agreed within 0.05 eV on a centre and 1 point on a share nine times in ten, but another choice of orbitals often changes a share by 10 to 60% of itself, and typically moves a centre by 0.1 eV, or by 0.3 for an early metal's d and 0.7 for a metal's p."}, "notes": ["Our DFT code projects the states on free atoms' orbitals, made orthogonal by Löwdin's method, and our own script averages over energy, so counts and shares are approximate.", "A shell's centre is the mean energy of the middle 80% of its filled states, over all its element's atoms, and its marks are the means around their 10% and 90% points. Its count includes its share of the bonds, so a formally empty shell has one too.", "In our tests against measurement (in arXiv:1505.05245 and arXiv:2007.11150), r²SCAN put the d states of Zn and Cd 1.6 to 3.2 eV too high.", "Energies are from the Fermi level, and states are counted down to −17 eV. A shell may have gaps between its marks, so its centre is a mean and needn't be a level. Weight in a distant band can pull a mark far out, and the centre too.", "Densities of states are of both spins, and are converged to about 5%, except beside narrow peaks and in dips. Those at the Fermi level are averaged over about 0.1 eV, so beside a steep edge they take in its tail.", "The empty d shell of Ca is projected on for the shares, and not for the counts.", "The d shell of Ca is wide enough to take in part of the neighbours' states, so its weight at the Fermi level can be too high."], "caution": "Some of these results are doubtful; see the notes after them.", "structure": {"cell": {"a": 5.315, "c": 25.147}, "sites": [["Ca", "6c", 0, 0, 0.1302], ["Ca", "6c", 0, 0, 0.3838], ["Mg", "3a", 0, 0, 0], ["Zn", "6c", 0, 0, 0.2577]], "relaxed_in": "r²SCAN", "starting_structure": "a calculated one from the Alexandria database"}, "values": {"filled_shells": {"Zn 3d": {"electrons_per_atom": 10.0, "centre_eV": -7.11, "lower_mark_eV": -7.2, "upper_mark_eV": -7.1}}, "states_at_the_fermi_level_per_eV_per_atom": 0.66, "mean_states_per_eV_per_atom_in_ranges_from_the_fermi_level": {"−1.5 to 0 eV": 0.6, "−0.3 to 0 eV": 0.81, "0 to 0.3 eV": 0.82, "0 to 1.5 eV": 0.63}, "shares_at_the_fermi_level_percent": {"Ca 3d": 57, "the rest": 43}, "states_at_the_fermi_level_per_eV_per_atom_of_its_element": {"Ca 3d": 0.66, "Zn 3d": 0.004}}, "ground_state": {"method": "r²SCAN", "program": "our DFT code", "energy_above_hull_meV_per_atom": 68, "magnetic_order": "none"}, "notes_on_the_results": {"notes": ["Within 1.5 eV of the Fermi level the density of states, per eV and atom and averaged over about 0.1 eV, is highest (1.12) at the upper end of that range. Within 1.5 eV of the Fermi level it is lowest (0.30) at the lower end of that range.", "The rest of the states lies in shells that aren't named, such as most elements' outer s, or in no orbital, as between the atoms. At the Fermi level it is so large that the named shells are a poor description. Most metals' empty p shells aren't projected on, so their neighbours' counts and shares take in part of that weight."]}, "run_times": {"this_property": ["Our DFT code, r²SCAN single point with density of states, 2 runs (7 atoms, 8×8×8 k-mesh, 15×15×15 k-mesh for the density of states): 21 s each on 16 vCPUs (AMD EPYC).", "Of these, the runs added for the analysis of the shells (methods run: r²SCAN) used 5.6 vCPU-minutes.", "Of these, the runs added for the analysis of the Fermi level (methods run: r²SCAN) used 5.6 vCPU-minutes.", "A calculation may also rest on runs that weren't added for it."]}}